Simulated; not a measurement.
{"formula": "KTl3Np2Te6", "space_group": "C2/m", "property": "relaxed structure and formation energy", "method": {"name": "r²SCAN+rVV10", "program": "dft", "known_error": "On compounds of Pa to Cm in our tests, with or without rVV10, it missed over 50 measured formation enthalpies by 0.07 to 0.08 eV per atom and 147 volumes by 2.2% on average. Its competing phases and elements may have used any of our builds."}, "notes": ["A learned potential took the relaxation's first steps, and DFT finished it. No distortion of lower symmetry was looked for, except any that an order of spins or orbitals brings, so the crystal may be unstable against one.", "In our tests the cohesive energies of Th to Cm missed by up to 1 eV per atom.", "Without spin–orbit coupling, which lowers free atoms of Tl, Pb, Bi and Po, the cohesive energy is too high.", "The states at the Fermi level are averaged over about 0.1 eV.", "A label such as Tl1 counts that element's sites, in the structure's order.", "The formation energy is relative to bcc K, hcp Tl, α-Np and trigonal Te.", "Our list of phases has no other structure of this formula, so none was compared.", "A partly filled 5f shell has several states in r²SCAN, and a calculation can end in one that is up to 0.1 eV per atom above the lowest, with another gap and another ranking of the magnetic orders. In our tests, r²SCAN's volumes for metals with moments on uranium, plutonium or americium ran from 6% too small to 15% too large.", "The moments on neptunium are the spins alone, without the orbital moment, which opposes the spin and is usually as large or larger. The real moments on neptunium, and their order, may be quite different, and in many such metals they vanish.", "Neptunium has no stable isotope, so this crystal is radioactive.", "DFT can miss strong correlation in the 5f bands of neptunium, so the real states at the Fermi level may be quite different.", "r²SCAN+rVV10 can give a metal moments that are too large, or that the real one lacks, and can choose the wrong order."], "caution": "Some of these results are doubtful; see the notes after them.", "structure": {"cell": {"a": 20.579, "b": 4.389, "c": 9.756, "beta": 103.37}, "sites": [["K", "2a", 0, 0, 0], ["Tl", "2c", 0, 0, 0.5], ["Tl", "4i", 0.3387, 0, 0.1623], ["Np", "4i", 0.3297, 0, 0.6619], ["Te", "4i", 0.1726, 0, 0.5684], ["Te", "4i", 0.1739, 0, 0.1172], ["Te", "4i", 0.4836, 0, 0.7193]], "relaxed_in": "r²SCAN+rVV10", "before_relaxation": {"source": "a calculated one from the Alexandria database", "space_group": "C2/m", "cell": {"a": 20.875, "b": 4.521, "c": 9.768, "beta": 105.05}, "sites": [["K", "2a", 0, 0, 0], ["Tl", "2c", 0, 0, 0.5], ["Tl", "4i", 0.3417, 0, 0.1691], ["Np", "4i", 0.3279, 0, 0.6654], ["Te", "4i", 0.1745, 0, 0.5571], ["Te", "4i", 0.1771, 0, 0.1227], ["Te", "4i", 0.473, 0, 0.7267]]}}, "values": {"formation_energy_eV_per_atom": -0.852, "energy_above_hull_meV_per_atom": 71, "cohesive_energy_eV_per_atom": 3.59, "band_gap_eV": 0.0, "states_at_fermi_level_per_eV_per_atom": 0.36, "unenhanced_sommerfeld_coefficient_mJ_per_K2_per_mol_of_atoms": 0.85, "density_g_per_cm3": 7.33, "volume_Å3_per_atom": 35.72, "magnetic_order": "antiferromagnetic", "kind_of_order_is_decided_in_this_method": false, "net_moment_μB_per_formula_unit": 0.0, "formation_energy_with_spin_orbit_eV_per_atom": -0.803, "band_gap_with_spin_orbit_eV": 0.0, "states_at_fermi_level_with_spin_orbit_per_eV_per_atom": 0.41, "dimensions_of_bonding": 3, "is_polar": false, "nearest_neighbours_Å": {"Np–Te": 3.09, "Tl–Te": 3.14, "K–Te": 3.46}, "neighbours": {"K": "6 Te (4 at 3.46 and 2 at 3.50 Å) [KTe₆ octahedron, angles 79 to 101°]", "Tl1": "6 Te (4 at 3.14 and 2 at 3.46 Å)", "Tl2": "6 Te at 3.32 to 3.57 Å [TlTe₆ octahedron, angles 78 to 101°]", "Np": "6 Te (3 at 3.09, 2 at 3.13 and 1 at 3.15 Å) [NpTe₆ octahedron, angles 87 to 94°]", "Te1": "3 Np (2 at 3.13 and 1 at 3.15 Å) and 3 Tl (1 at 3.46 and 2 at 3.47 Å)", "Te2": "2 Np at 3.09 Å, 3 Tl (1 at 3.32 and 2 at 3.46 Å) and 1 K at 3.50 Å", "Te3": "1 Np at 3.09 Å, 3 Tl (2 at 3.14 and 1 at 3.57 Å) and 2 K at 3.46 Å"}, "lowest_mixture_of_other_formulas": [{"formula": "Tl9NpTe6", "space_group": "I4/m", "share_of_atoms": 0.444, "formation_energy_eV_per_atom": -0.52, "structure_is_by_analogy": true}, {"formula": "KNpTe2", "space_group": "R-3m", "share_of_atoms": 0.333, "formation_energy_eV_per_atom": -1.435, "structure_is_from": "Alexandria"}, {"formula": "NpTe3", "space_group": "Cmcm", "share_of_atoms": 0.222, "formation_energy_eV_per_atom": -0.961, "structure_is_from": "the Materials Project"}], "energy_above_that_mixture_meV_per_atom": 71}, "notes_on_the_results": {"notes": ["The values with spin–orbit coupling rest on a further run, with no atom moved and the spins started along c. All the others leave it out. With Pa to Cm we haven't tested the coupling's effect on the formation energy against measurement, and it can differ much between functionals and between programs. The coupling's change in the states at the Fermi level is only rough, above all near a band's edge, since its tetrahedra aren't corrected for the bands' curvature.", "The hull is built from a list of measured and predicted phases of these elements, in the same method. Most of those were relaxed by a learned potential and then loosely by DFT, which in a few left the potential's cell as it was. Where a further search of such a phase's structure and magnetic order ended lower and lowers the hull, that result counts.", "Through its 6 Te, Tl1 shares edges with 6 Tl and 4 Np, and corners with 2 Np. Through its 6 Te, Tl2 shares edges with 6 Tl and 4 Np, and corners with 5 Np. Through its 6 Te, Np shares edges with 6 Tl and 4 Np, and corners with 6 Tl. That count leaves out K.", "The magnetic order is undecided, since the lowest states are too close to rank with confidence."]}, "run_times": {"relaxation_and_ground_state": ["The learned potential PET-OMat, first guess at the structure, which DFT may not use (12 atoms): 7 s on 4 vCPUs (Intel Xeon).", "r²SCAN+rVV10 single point (12 atoms, 24 k-points, spin-polarised): 3.8 min on 4 vCPUs (Intel Xeon).", "r²SCAN+rVV10 single point, 13 runs (spin-polarised, light settings): from 25 s (12 atoms, 108 k-points) to 8.5 min (24 atoms, 60 k-points) on 16 vCPUs, summing to 31 min.", "r²SCAN+rVV10 single point, 2 runs (spin-polarised, light settings): 11 min (24 atoms, 60 k-points) and 52 min (48 atoms, 32 k-points) on 32 vCPUs.", "r²SCAN+rVV10 relaxation, 4 runs (spin-polarised): from 5.3 min (12 atoms, 240 k-points, 2 steps) to 26 min (12 atoms, 96 k-points, 11 steps) on 16 vCPUs (Intel Xeon), summing to 47 min.", "r²SCAN+rVV10 single point, with its SCF unconverged, 2 runs (spin-polarised, light settings): 9.3 min (24 atoms, 60 k-points) and 74 min (48 atoms, 32 k-points) on 16 vCPUs (Intel Xeon).", "r²SCAN+rVV10 single point with band energies (24 atoms, 144 k-points, bands at 109 k-points, spin-polarised): 8.6 min on 16 vCPUs (Intel Xeon).", "r²SCAN+rVV10 single point with density of states (24 atoms, 40 k-points, 320-point k-mesh for the density of states, spin-polarised): 4.9 min on 16 vCPUs (Intel Xeon).", "r²SCAN+rVV10+SOC single point with density of states (24 atoms, 40 k-points, 320-point k-mesh for the density of states): 3.4 h on 16 vCPUs (Intel Xeon).", "Together these used 134 vCPU-hours."]}}